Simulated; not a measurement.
{"step": "HCOOH* → HCO* + OH*", "covered_by": "(MeCp)*, 3 in the cell, or 1.9 a nm²", "abbreviations": {"MeCp": "methylcyclopentadienyl, C6H7"}, "face": "Ir(111)", "about": "Part of a network of reactions for the thermal atomic layer deposition of Ir on itself. The slab was cut from the crystal at rev-vdW-DF2's lattice (a = 3.859 Å), and is 11.1 Å thick, with its lowest 67% of atoms held. In rev-vdW-DF2's tests of this slab with Cl, CO and an adatom, a finer k-mesh than the energies' moved an energy of adsorption by up to 0.02 eV (1.0%), a wider cell (where the site was the same) by 0.05 eV (2.3%), and more held layers by 0.06 eV (2.9%), where the percentages are of those energies' mean size.", "method": "Plane-wave PAW DFT in our DFT code. rev-vdW-DF2 made the structures and vibrations, from starts that learned potentials proposed, and r²SCAN+rVV10, optB88-vdW and RPBE are single points on those structures. optB88-vdW is close kin to rev-vdW-DF2, so their agreement shows little. RPBE has no dispersion, so it binds large fragments too weakly, to the slab and to each other. A star marks what is adsorbed. Energies are electronic, with no zero-point energy unless they say so. PET-MAD ran with D3 dispersion. The slab is Ir150, with its lowest 100 atoms held, in a cell of 1.61 nm² by 27.5 Å, with a dipole correction. Its k-mesh is 2×2 shifted for structures and 3×3 shifted for energies, which are extrapolated from a Gaussian smearing of 0.2 eV. Each energy had a search for lower electronic states. rev-vdW-DF2's also tested for a magnet, and the other methods have spin only where it found one. In a bond or a structure the slab's atoms are marked (s) and the layer's (l), and z is from the slab's highest atom under the layer alone. Atoms count as bonded within 1.22 times the sum of their covalent radii plus 0.1 Å, and hollows of different stacking aren't told apart. Wavenumbers are with the slab held still, so by the reduced mass the stretch of a bond to one of its atoms is too low, by up to about half where that atom is much the lighter. The layer is held still too, so the stretch of a heavy atom's bond to one of its light atoms can be several times too low. The layer's copies are spectators, and whatever the equation names is added to them. Every structure has that same count, which stay whole on the slab but are arranged anew, and its energy is taken against the layer alone, as its own search arranged it, which needn't be the lowest way. What is added can squeeze the spectators into the rest of a small cell, which can cost more than on a wide face at this coverage. Only a metal atom that is added, bare or in a complex, may bond to spectators, and not if one of its ligands is their like. Any other bond to one counts as another species, and so as another step. Whether such a layer would form, or last at a process's temperature, isn't tested here. Each reactant and product is at its lowest found, in a cell of its own with the whole layer.", "the_layer_alone_in_rev-vdW-DF2": {"copies_by_their_bonds": {"C to 1 Ir (×5)": 3}}, "search": "The learned potential PET-MAD began 18 scans and 40 guesses with the bonds half made, tried tops in 64 further arrangements of the spectators, and refined the lowest. DFT tried 3 of its lowest paths, and a lower one may exist. Moves between sites, of the spectators too, are taken to be faster than the step.", "known_errors": ["Against 15 barriers of small molecules on Ru, Rh, Ir and NiAl, derived from measurements (three are those of functionals that match molecular beams, one of them RPBE), the mean absolute error was 0.41 eV (46% of the mean size) in rev-vdW-DF2, 0.50 (55%) in r²SCAN+rVV10, 0.35 (39%) in optB88-vdW and 0.16 (18%) in RPBE. On average rev-vdW-DF2 put the 7 from the gas 0.56 eV (77%) too low, the 5 splittings on the surface 0.29 eV (31%) too low and the 3 recombinations 0.28 eV (22%) too high. In rev-vdW-DF2, 29 differences between them of over 0.2 eV (0.87 on average) were 58% off, and 86% had the right sign. So rev-vdW-DF2 missed our pass mark (0.2 eV and 25%, with differences under 50% off and 85% right in sign). RPBE met it. Trends between faces are barely tested. No measured case had a halogen, a precursor or a large ligand, or was on Mo or a silicide.", "That check is of clean faces. Among spectators only two values were checked, water's binding among O on Ru and CO's barrier to burning among O on Rh (with 0.44 of a layer, against the measured 0.5), and the mean absolute error was 0.18 eV (20% of the mean size) in rev-vdW-DF2, 0.33 (37%) in r²SCAN+rVV10, 0.18 (21%) in optB88-vdW and 0.27 (30%) in RPBE. These are too few for a pass.", "A lower arrangement may exist. A fragment that is no step's reactant has seldom had such a start.", "Of 161 random states and tops on covered faces, a search twice as long from another seed found one lower by over 0.1 eV for 29 (18%), by 1.12 eV at most, and only a higher one for 25. It found one for 1 of the 2 that had none.", "In 14 random cases with no spin in the narrower cells, VASP's r²SCAN+rVV10 gave the saddles' heights over their two ends within 0.008 eV of this program's on average (1.0% of their mean size), and 0.04 eV at worst."], "outcome": "The top is a saddle that was converged on DFT's forces, with a negative curvature along its mode. DFT relaxations from its two sides gave the structures before and after it. Those could stop at 0.05 eV/Å, so either may be a shelf and no true minimum.", "top_above_the_reactants_eV": {"covered": {"rev-vdW-DF2": 0.31, "r²SCAN+rVV10": 0.22, "optB88-vdW": 0.31, "RPBE": 0.56, "range": "0.34 eV, 97% of their mean size (0.09 eV without RPBE)"}, "clean": {"rev-vdW-DF2": 0.39, "r²SCAN+rVV10": 0.32, "optB88-vdW": 0.39, "RPBE": 0.68}}, "top_above_the_free_molecule_eV": {"covered": {"rev-vdW-DF2": -0.3, "r²SCAN+rVV10": -0.59, "optB88-vdW": -0.37, "RPBE": 0.85, "range": "1.44 eV, 273% of their mean size (0.29 eV without RPBE)", "signs": "differ, but only by RPBE's"}, "clean": {"rev-vdW-DF2": -0.35, "r²SCAN+rVV10": -0.65, "optB88-vdW": -0.37, "RPBE": 0.62}}, "top_above_the_products_eV": {"covered": {"rev-vdW-DF2": 0.32, "r²SCAN+rVV10": 0.33, "optB88-vdW": 0.33, "RPBE": 0.4, "range": "0.08 eV, 23% of their mean size (0.01 eV without RPBE)"}, "clean": {"rev-vdW-DF2": 0.27, "r²SCAN+rVV10": 0.32, "optB88-vdW": 0.27, "RPBE": 0.3}}, "reaction_energy_eV": {"covered": {"rev-vdW-DF2": -0.01, "r²SCAN+rVV10": -0.11, "optB88-vdW": -0.02, "RPBE": 0.16, "range": "0.27 eV, of values near zero (0.10 eV without RPBE)", "signs": "differ, but only by RPBE's"}, "clean": {"rev-vdW-DF2": 0.11, "r²SCAN+rVV10": 0.0, "optB88-vdW": 0.12, "RPBE": 0.38}}, "rise_of_the_top_from_the_clean_face_eV": {"rev-vdW-DF2": 0.05, "r²SCAN+rVV10": 0.05, "optB88-vdW": 0.0, "RPBE": 0.23, "range": "0.23 eV, of values near zero (0.05 eV without RPBE)", "signs": "too near zero to tell"}, "rates": {"about": "By transition-state theory, at kT/h over the highest in free energy of the top and the two sides, with no tunnelling, diffusion or count of equivalent paths. Where two fragments meet, a constant is per site, and is to be multiplied by both coverages. The adsorbate's atoms vibrate harmonically on a rigid slab, with imaginary modes and those under 50 cm⁻¹ raised to that, which understates the entropy of what is loosely bound. They leave out the layer's own vibrations and the entropy of its arrangements.", "°C": [200, 300, 400], "forward": {"rev-vdW-DF2_zero_point_change_to_the_top_eV": -0.02, "rev-vdW-DF2_prefactor_over_the_top_at_300_°C_per_s": "3.1e+11", "log10_rate_constant_per_s": {"rev-vdW-DF2": [8.4, 9.0, 9.4], "r²SCAN+rVV10": [9.3, 9.7, 10.0], "optB88-vdW": [8.4, 8.9, 9.3], "RPBE": [5.7, 6.8, 7.5], "range": [3.6, 2.9, 2.5], "range_without_RPBE": [0.9, 0.8, 0.7]}}, "backward": {"rev-vdW-DF2_zero_point_change_to_the_top_eV": 0.03, "rev-vdW-DF2_prefactor_over_the_top_at_300_°C_per_s": "1.2e+12", "log10_rate_constant_per_s": {"rev-vdW-DF2": [8.4, 9.0, 9.4], "r²SCAN+rVV10": [8.3, 8.9, 9.3], "optB88-vdW": [8.3, 8.9, 9.4], "RPBE": [7.6, 8.3, 8.9], "range": [0.8, 0.7, 0.5], "range_without_RPBE": [0.1, 0.1, 0.1]}}, "from_the_gas": {"about": "Of an ideal gas that is trapped at every collision, and then either leaves or takes this step, on 15 sites a nm². It assumes a free way to where the path begins, which may be a ready hole in the layer, so the real chance may be orders of magnitude lower.", "collisions_per_site_and_s_at_10_Pa": [12000.0, 11000.0, 10000.0], "log10_chance_per_collision_if_the_way_in_is_free": {"rev-vdW-DF2": [-1.9, -2.3, -2.6], "r²SCAN+rVV10": [0.0, -0.2, -0.6], "optB88-vdW": [-1.2, -1.8, -2.2], "RPBE": [-14.2, -12.5, -11.3], "range": [14.2, 12.3, 10.7], "range_without_RPBE": [1.9, 2.1, 2.0]}}}, "in_rev-vdW-DF2": {"apart": {"HCOOH*": "O to 1 Ir", "HCO*": "C to 1 Ir; O to 1 Ir", "OH*": "O to 1 Ir"}, "along_the_path": {"before": {"eV_against_the_top_on_the_structures_mesh": -0.09, "parting_C2–O4_Å": 1.55, "bonded": "O to 1 Ir (×2); C to 1 Ir"}, "top": {"eV_against_the_top_on_the_structures_mesh": 0.0, "parting_C2–O4_Å": 1.93, "bonded": "O to 1 Ir (×2); C to 1 Ir"}, "after": {"eV_against_the_top_on_the_structures_mesh": -0.17, "parting_C2–O4_Å": 2.82, "bonded": "O to 1 Ir (×2); C to 1 Ir"}}, "at_the_top": {"bonds_to_the_slab_Å": {"O1–Ir(s)": [2.15], "C2–Ir(s)": [2.03], "O4–Ir(s)": [2.1]}, "own_bonds_Å": {"O1–C2": 1.29, "C2–H3": 1.11, "O4–H5": 0.98}, "bader_charge_e": -0.68, "bader_charges_e": {"O1": -1.06, "C2": 0.74, "H3": 0.06, "O4": -0.94, "H5": 0.53}, "work_function_eV": {"the_layer_alone": 4.01, "with_it": 3.92}, "wavenumbers_cm-1": "233i 160 190 241 373 400 429 595 705 822 938 1177 1244 2912 3585", "to_the_nearest_spectators_Å": ["O1–H(l) 2.54", "O4–H(l) 2.56", "O1–H(l) 2.91"], "structure_Å": "O1 0.00 0.00 1.90; C2 -1.24 0.35 1.80; H3 -1.85 0.29 2.73; O4 -1.06 2.27 1.91; H5 -0.16 2.32 2.30; Ir(s) 0.61 0.07 -0.16; Ir(s) -2.10 0.14 -0.03; Ir(s) -0.76 2.52 -0.16; H(l) -0.63 -2.40 2.45; H(l) -1.81 4.64 2.51; H(l) 2.55 1.30 2.38"}}, "notes": ["Some of the clean face's values are from a cell of another width.", "In RPBE the reactant lies above the free molecule at this structure, so barriers and rates from that state mean little there."], "doubts": ["The barrier to getting through the layer from the gas has no estimate here, and may be what limits this step."], "run_times": ["a search for a fragment's layers with the learned potential PET-MAD (241 atoms): 2,875 s on 16 vCPUs (AMD EPYC).", "anneals by molecular dynamics, and relaxations with a learned potential, and not DFT (189 atoms): 151 s on one shared H100.", "relaxations with a learned potential, and not DFT (189 atoms): 2 s on one shared H100.", "rev-vdW-DF2 relaxation of a slab in our DFT code, 4 runs (189 atoms): 233 to 504 s each on 16 vCPUs (AMD EPYC).", "a run of our DFT code that needed more memory, 3 runs (189 to 194 atoms): 253 to 425 s each on 16 vCPUs (AMD EPYC).", "rev-vdW-DF2 single point on a slab in our DFT code, with a search for lower electronic states, 3 runs (189 to 194 atoms): 839 to 1,031 s each on 32 vCPUs (AMD EPYC).", "a search for a fragment's poses with the learned potential PET-MAD (155 atoms): 1,364 s on 16 vCPUs (AMD EPYC).", "a search for a step's saddles with the learned potential PET-MAD, 2 runs (155 to 194 atoms): 1,140 to 3,303 s each on 16 vCPUs (AMD EPYC).", "a search for a fragment's poses among spectators with the learned potential PET-MAD (194 atoms): 1,018 s on 16 vCPUs (AMD EPYC).", "rev-vdW-DF2 search for a saddle and its ends in our DFT code, with the learned potential PET-MAD choosing the steps (194 atoms): 2,020 s on 16 vCPUs (AMD EPYC).", "r²SCAN+rVV10 single point on a slab in our DFT code, with a search for lower electronic states, 2 runs (189 to 194 atoms): 792 to 2,592 s each on 16 vCPUs (AMD EPYC, Intel Xeon).", "optB88-vdW single point on a slab in our DFT code, with a search for lower electronic states, 2 runs (189 to 194 atoms): 238 to 374 s each on 16 vCPUs (AMD EPYC).", "RPBE single point on a slab in our DFT code, with a search for lower electronic states, 2 runs (189 to 194 atoms): 256 to 412 s each on 16 vCPUs (AMD EPYC, Intel Xeon).", "rev-vdW-DF2 single point on a slab in our DFT code, with a search for lower electronic states (189 atoms): 169 s on 16 vCPUs (AMD EPYC).", "rev-vdW-DF2 force constants of an adsorbate by finite differences in our DFT code (194 atoms): 2,300 s on 16 vCPUs (Intel Xeon)."]}